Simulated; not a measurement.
{"formula": "Ag2Co3F8", "space_group": "C2/m", "property": "band gap", "method": {"name": "HSE06, without phonons or spin–orbit coupling", "program": "dft", "known_error": "In our tests on 44 magnetic insulators of 3d metals, HSE06 missed the measured gap, mostly an edge of absorption, by 0.7 eV on average, and was usually too wide."}, "notes": ["The least direct gap is taken within one spin.", "Excitations within a partly filled d shell can absorb light far below this gap.", "The remaining notes are on the crystal's structure and ground state.", "r²SCAN+U can choose the wrong magnetic order, or give one to a crystal that really has none."], "caution": "The crystal's structure or ground state is in some doubt; see the notes after the results.", "values": {"band_gap_eV": 3.18, "gap_type": "between opposite spins", "valence_top_at": "Γ", "conduction_bottom_at": "Γ", "least_direct_gap_eV": 3.29, "least_direct_gap_at": "Γ", "sizes_of_the_largest_moments_within_atomic_spheres_μB": {"Co": 2.65}}, "structure": {"cell": {"a": 10.75, "b": 6.272, "c": 5.4, "beta": 93.64}, "sites": [["Ag", "4i", 0.2811, 0, 0.9797], ["Co", "2a", 0, 0, 0], ["Co", "4h", 0, 0.2548, 0.5], ["F", "4i", 0.0975, 0, 0.6758], ["F", "4i", 0.3969, 0, 0.3561], ["F", "8j", 0.0978, 0.226, 0.1914]], "relaxed_in": "r²SCAN+U (U = 2.3 eV on Co)", "starting_structure": "a calculated one from the Alexandria database"}, "ground_state": {"method": "r²SCAN+U", "program": "dft", "energy_above_hull_meV_per_atom": 62, "band_gap_eV": 2.06, "magnetic_order": "ferromagnetic", "kind_of_order_is_decided_in_this_method": false}, "notes_on_the_results": {"notes": ["The valence top is in the minority spin, and the conduction bottom in the other.", "The remaining notes are on the crystal's structure and ground state.", "The magnetic order is undecided, since the lowest states are too close to rank with confidence.", "The gap depends on the order: in r²SCAN+U and on the same k-points, another state, with opposed spins and no net moment, has a gap that is 0.08 eV wider."]}, "run_times": {"this_property": ["HSE06 single point with band energies (13 atoms, 48 k-points, bands at 3 k-points, spin-polarised): 65 s on 16 vCPUs (AMD EPYC)."]}}